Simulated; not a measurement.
{"formula": "Cu3SbSe4", "space_group": "I-42m", "property": "relaxed structure and ground state", "method": {"name": "optB88-vdW", "program": "VASP 6.6.1", "in_general": "The crystal is relaxed with density functional theory in VASP, a plane-wave PAW code, using optB88-vdW, a nonlocal van der Waals functional, with spin. DFT starts from a learned potential's guess (PET-MAD or PET-OMat) where that lies near the starting structure, and from the starting structure too where the guess goes far. A few collinear magnetic orders are tried wherever a moment survives, and the relaxation keeps the starting symmetry unless such an order lowers it. All this is at 0 K, for perfectly ordered crystals, without zero-point energy, spin–orbit coupling or a Hubbard U. VASP gives the energies, forces and stresses, and our own optimiser moves the atoms and the cell, with the stress corrected for the finite cutoff."}, "values": {"volume_Å3_per_atom": 23.41, "density_g_per_cm3": 5.57, "formation_energy_eV_per_atom": -0.174, "band_gap_eV": 0.0, "magnetic_order": "none"}, "structure": {"cell": {"a": 5.725, "c": 11.428}, "sites": [["Cu", "2a", 0, 0, 0], ["Cu", "4d", 0, 0.5, 0.25], ["Sb", "2b", 0, 0, 0.5], ["Se", "8i", 0.2311, 0.2311, 0.1347]], "relaxed_in": "optB88-vdW", "starting_structure": "a measured one from the Crystallography Open Database", "before_relaxation": {"space_group": "I-42m", "cell": {"a": 5.661, "c": 11.28}, "sites": [["Cu", "2a", 0, 0, 0], ["Cu", "4d", 0, 0.5, 0.25], ["Sb", "2b", 0, 0, 0.5], ["Se", "8i", 0.2421, 0.2421, 0.1313]]}}, "measured": ["Measured at an unlisted temperature: a = 5.661 Å and c = 11.280 Å (Zeitschrift für Kristallographie 209, 685, 1994; COD 8104120). The relaxed volume is 3.6% larger. In the measured cell, the relaxed fractional coordinates put every atom within 0.10 Å of its measured place."], "notes_on_the_results": {"notes": ["Relaxed Cu₃SbSe₄: space group I-42m, 8 atoms in the primitive cell, 23.41 Å³ per atom, 5.57 g/cm³", "Neighbours: Cu1 has 4 Se at 2.42 Å [CuSe₄ tetrahedron, angles 101 to 114°]. Cu2 has 4 Se at 2.42 Å [CuSe₄ tetrahedron, angles 107 to 114°]. Sb has 4 Se at 2.67 Å [SbSe₄ tetrahedron]. Se has 3 Cu at 2.42 Å and 1 Sb at 2.67 Å.", "Formation energy: −0.174 eV per atom, from fcc Cu (space group Fm-3m), rhombohedral Sb (space group R-3m) and trigonal Se (space group P3_121).", "Magnetism: no moments. No lower state came from starting with parallel spins.", "Band gap (optB88-vdW): none, so it is a metal. The density of states at the Fermi level, averaged over about 0.1 eV, is 0.38 per eV per atom."]}, "run_times": {"this_calculation": ["VASP, optB88-vdW single point, 4 runs (8 atoms): from 39 s (32 k-points, spin-polarised, light settings) to 87 s (245 k-points) on 16 vCPUs, summing to 3.8 min.", "The learned potential PET-OMat, finite-difference Hessian to precondition DFT's relaxation (8 atoms): 7 s on 4 vCPUs (Intel Xeon).", "VASP, optB88-vdW relaxation (8 atoms, 147 k-points, 4 steps): 2.8 min on 16 vCPUs (Intel Xeon).", "VASP, optB88-vdW single point with band energies (8 atoms, 245 k-points, bands at 70 k-points): 2.0 min on 16 vCPUs (AMD EPYC).", "Together these used 2.3 vCPU-hours."]}}